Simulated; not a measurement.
{"formula": "YIrSbO", "space_group": "P4/nmm", "property": "Mössbauer parameters", "of": {"nucleus": "121Sb"}, "method": {"name": "r²SCAN", "program": "dft", "known_error": "In our tests its isomer shifts missed 16 measured ones by 0.5 mm/s on average, and its quadrupole couplings missed 83 measured ones of various elements, three of them Sb's, by 10% in the median."}, "notes": ["The parameters are for atoms at rest. Velocities are for the γ ray of 37.13 keV. The coupling is eQVzz, for the ground level's tabulated quadrupole moment Q of −543 mb (Stone, IAEA, INDC(NDS)-0833, 2021).", "The isomer shift is against InSb, from the density at the nucleus by a straight line that is fitted to the measured shifts of 16 sites. In our tests that line put InSb itself at +0.47 mm/s, and not at zero. How well it ranks similar crystals hasn't been tested.", "Spin–orbit coupling is left out, which can move the gradients at and beside Ir and Sb. In our tests it moved some heavy elements' by next to nothing, and Bi's in Bi₂Se₃ by over half."], "structure": {"origin_choice": 2, "cell": {"a": 4.107, "c": 8.704}, "sites": [["Y", "2c", 0.25, 0.25, 0.3844], ["Ir", "2a", 0.75, 0.25, 0], ["Sb", "2c", 0.25, 0.25, 0.8181], ["O", "2b", 0.75, 0.25, 0.5]], "relaxed_in": "r²SCAN", "starting_structure": "a guess, made by putting other elements into a known structure and scaling its cell"}, "values": {"sites": {"Sb": {"isomer_shift_mm_per_s": 1.46, "quadrupole_coupling_mm_per_s": 5.07, "Vzz_1e21_V_per_m2": -11.6, "asymmetry": 0, "Vzz_axis": "along c"}}}, "ground_state": {"method": "r²SCAN", "program": "dft", "energy_above_hull_meV_per_atom": 154, "magnetic_order": "none"}, "notes_on_the_results": {"notes": ["By Löwdin's projections, Sb's valence shell holds 1.58 s and 3.53 p electrons, of which the p orbital along the axis of Vzz holds 1.20 electrons, and the two across it 1.16 each on average. These counts move charge from anions to cations, so they compare only between sites with like neighbours, and to about 0.03 electron. In our tests an imbalance of under 0.2 electron followed the gradient poorly. In a few test crystals an s electron was worth about −19 mm/s of shift, and a p electron +1."]}, "run_times": {"this_property": ["r²SCAN single point with electric field gradients (8 atoms, 2,700 k-points): 14 s on 16 vCPUs (Intel Xeon).", "r²SCAN single point with electric field gradients (8 atoms, 1,210 k-points): 23 s on 4 vCPUs (Intel Xeon).", "r²SCAN single point (8 atoms, 576 k-points): 13 s on 4 vCPUs (Intel Xeon).", "Together these used 6.1 vCPU-minutes."]}}